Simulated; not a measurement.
{"material": "AlN with Mg on 8.33% of the cation sites and Si on 8.33% of the cation sites, as a (0001) film at +3% biaxial strain", "wanted": "its permittivity, stiffness and piezoelectric constants", "series": ["AlN with 4 Mg on cation sites and 4 X on cation sites, in a cell of 48 formula units, as a film at +3% strain: the element X changes", "AlN with 4 Mg on cation sites and 4 Si on cation sites, in a cell of 48 formula units, as a film: the strain changes", "AlN with 4 X on cation sites and 4 Si on cation sites, in a cell of 48 formula units, as a film at +3% strain: the element X changes", "AlN with n Mg on cation sites and n Si on cation sites, in a cell of 48 formula units, as a film at +3% strain: the number n changes"], "method": "Plane-wave PAW DFT in our DFT code, at 0 K, in a neutral periodic cell of 48 formula units, Al40Mg4Si4N48, with a smooth cutoff centred at 570 eV (510 in HSE06). Structures were searched with the learned potential PET-MAD, and relaxed on the forces of r²SCAN+rVV10. The cations are in one fixed quasi-random arrangement. The film is a bulk cell with no surfaces, whose plane is held at this strain from the same composition's stress-free wurtzite phase (positive is tensile). Its height is free. Values in r²SCAN, PBEsol and LDA are each relaxed again in that functional, on its own lattice. Gaps are between the last filled and the first empty level on four k-points that include Γ, after a search for lower electronic states, and HSE06's are on the r²SCAN+rVV10 structures. Optical permittivities and Born charges are by perturbation theory, on k-points that our DFT code refines. The ions' harmonic response, the stiffness and the Berry phases are by finite differences on the k-point (¼, ¼, ¼).", "definitions": "Permittivities are relative and at fixed strain, stiffnesses are at fixed field, and piezoelectric constants are the proper ones. All are those of one domain, with no part from moving walls, hopping defects or a change of phase. Axis 3 is c, from a cation to the anion that it bonds along c, and the tensors are averaged about it. d33f = e33/C33 and e31f = e31 − e33·C13/C33 are a clamped film's, kt² = e33²/(e33² + ε₀·ε33·C33), and the sound speed is the longitudinal one at open circuit. Stiffnesses are the slopes of the stress in the strained state, and C13 is that of σ3. The effective polar frequency is that at which one vibration with all the Born charges' strength would give the ions' part of the permittivity. The shifts are means along axis 3, for a field or a strain along it, and linearity is tested only there. Coordinations are Hoppe's effective ones.", "known_errors": ["Mean errors of r²SCAN+rVV10 against measurements at room temperature, with marks that were set beforehand: undoped wurtzites' stiffness, 5% on 15 values (mark 10%); undoped wurtzites' piezoelectric constants, 17% on 6 values (mark 20%); undoped wurtzites' static permittivity, 8% on 5 values (mark 15%); AlScN's stiffness, 5% on 14 values (mark 10%) and 8% on 6 changes with doping (mark 50%); AlScN's piezoelectric constants e, 10% on 11 values (mark 20%) and 22% on 2 changes with doping (mark 50%); AlScN's piezoelectric constants d, 13% on 7 values (mark 30%); d33 in wurtzite alloys other than AlScN, 57% on 4 values (mark 30%), which misses; their gain in d33, 37% on 6 changes with doping (mark 50%); AlN alloys' coupling, 36% on 7 values (mark 30%) and 65% on 2 changes with doping (mark 50%), which misses; AlN alloys' sound speed, 6% on 5 values (mark 7%) and 20% on 3 changes with doping (mark 50%); AlN alloys' static permittivity, 19% on 8 values (mark 20%); wurtzites' optical permittivity, 12% on 11 values (mark 10%) and 37% on 5 changes with doping (mark 50%), which misses.", "For AlN and its alloys alone, the sizes were off by these amounts: static permittivity −35 to +15% (9 values); constants e −13 to +24% (14 values); constants d −22 to +28% (9 values); coupling −4 to +94% (7 values); stiffness −16 to +14% (19 values); optical permittivity −6 to −3% (3 values).", "Most alloys' measured values are films' or resonators', and laboratories differ by up to about half, so that error may not all be the method's. Strained films, GaN's piezoelectric constants and hosts other than AlN, GaN and ZnO weren't checked against measurements.", "Against denser k-meshes, in three alloys, the semilocal permittivities, stiffnesses and e33 moved by 0.2% at most, and the shears' e by under 2%.", "In 8 polar cells VASP, along our DFT code's patterns of shifts, differed on average by 12.6% in the ions' part of ε33, 1.2% in e33 and 0.3% in C33.", "In 12 nitride alloys, the standard deviation between two or three quasi-random arrangements was 0 to 8% in e33, 1 to 12% in d33f and 0 to 5% in ε33."], "phases": {"wurtzite": {"static_permittivity_33": {"r²SCAN+rVV10": 9.95, "r²SCAN": 9.94, "PBEsol": 10.78, "LDA": 10.5}, "static_permittivity_11": {"r²SCAN+rVV10": 8.59, "r²SCAN": 8.64, "PBEsol": 9.12, "LDA": 8.88}, "optical_permittivity_33": {"r²SCAN+rVV10": 4.46, "r²SCAN": 4.44, "PBEsol": 4.88, "LDA": 4.77}, "optical_permittivity_11": {"r²SCAN+rVV10": 4.31, "r²SCAN": 4.3, "PBEsol": 4.68, "LDA": 4.58}, "e33_C_per_m2": {"r²SCAN+rVV10": 2.15, "r²SCAN": 2.08, "PBEsol": 2.28, "LDA": 2.36}, "e31_C_per_m2": {"r²SCAN+rVV10": -0.43, "r²SCAN": -0.4, "PBEsol": -0.47, "LDA": -0.5}, "e15_C_per_m2": {"r²SCAN+rVV10": -0.11, "r²SCAN": -0.09, "PBEsol": -0.14, "LDA": -0.16}, "d33f_pm_per_V": {"r²SCAN+rVV10": 7.86, "r²SCAN": 7.54, "PBEsol": 9.24, "LDA": 9.19}, "e31f_C_per_m2": {"r²SCAN+rVV10": -1.25, "r²SCAN": -1.16, "PBEsol": -1.43, "LDA": -1.51}, "thickness_coupling_kt2_percent": {"r²SCAN+rVV10": 16.1, "r²SCAN": 15.1, "PBEsol": 18.1, "LDA": 18.9}, "C33_GPa": {"r²SCAN+rVV10": 274, "r²SCAN": 276, "PBEsol": 246, "LDA": 256}, "C11_GPa": {"r²SCAN+rVV10": 335, "r²SCAN": 333, "PBEsol": 312, "LDA": 328}, "C12_GPa": {"r²SCAN+rVV10": 95, "r²SCAN": 91, "PBEsol": 93, "LDA": 100}, "C13_GPa": {"r²SCAN+rVV10": 105, "r²SCAN": 102, "PBEsol": 104, "LDA": 110}, "C44_GPa": {"r²SCAN+rVV10": 127, "r²SCAN": 127, "PBEsol": 117, "LDA": 122}, "sound_speed_along_c_km_per_s": {"r²SCAN+rVV10": 10.21, "r²SCAN": 10.22, "PBEsol": 9.84, "LDA": 9.96}, "gap_eV": {"r²SCAN+rVV10": 3.67, "r²SCAN": 3.69, "PBEsol": 2.99, "LDA": 3.23, "HSE06": 4.44}, "lattice_constants_A": {"r²SCAN+rVV10": [3.202, 4.886], "r²SCAN": [3.206, 4.896], "PBEsol": [3.212, 4.888], "LDA": [3.187, 4.848]}, "what_explains_them_in_r²SCAN+rVV10": {"c_over_a": 1.526, "mean_u": 0.3904, "least_and_most_buckling_of_a_column_A": [0.42, 0.62], "volume_per_cation_site_A3": 21.7, "density_g_per_cm3": 3.127, "by_element": {"Al": {"coordination": 3.9, "bond_A": 1.912, "bader_charge_e": 2.5, "born_charge_11_33_e": [2.55, 2.74], "shift_against_N_pm_per_MV_per_cm": 0.25, "shift_against_N_pm_per_percent_of_strain": 1.2}, "Mg": {"coordination": 4.0, "bond_A": 2.061, "bader_charge_e": 1.7, "born_charge_11_33_e": [1.81, 2.0], "shift_against_N_pm_per_MV_per_cm": 0.26, "shift_against_N_pm_per_percent_of_strain": 1.44}, "Si": {"coordination": 3.9, "bond_A": 1.799, "bader_charge_e": 3.12, "born_charge_11_33_e": [3.09, 3.26], "shift_against_N_pm_per_MV_per_cm": 0.18, "shift_against_N_pm_per_percent_of_strain": 0.93}, "N": {"coordination": 3.8, "bond_A": 1.906, "bader_charge_e": -2.48, "born_charge_11_33_e": [-2.54, -2.72]}}, "mean_stress_in_the_plane_GPa": 12.2, "effective_polar_frequency_11_33_per_cm": [611, 577], "ions'_part_of_the_permittivity_33": {"linear": 5.49, "between fields of ±1 MV/cm": 5.49}, "with_the_ions_clamped": {"e33_C_per_m2": -0.26, "C33_GPa": 413}, "ions'_part_of_e33_C_per_m2": {"linear": 2.41, "between strains of ±0.5%": 2.41}}}}, "changes": {"from": "AlN with Mg on 8.33% of the cation sites and Si on 8.33% of the cation sites, as a (0001) film at 0% biaxial strain", "the wurtzite phase's static permittivity along c": {"r²SCAN+rVV10": 0.64, "r²SCAN": 0.6, "PBEsol": 0.79, "LDA": 0.77, "methods_agree_on_the_sign": "yes"}, "the wurtzite phase's e33, in C/m²": {"r²SCAN+rVV10": 0.66, "r²SCAN": 0.64, "PBEsol": 0.71, "LDA": 0.72, "methods_agree_on_the_sign": "yes"}, "the wurtzite phase's d33 with its plane clamped, in pm/V": {"r²SCAN+rVV10": 3.75, "r²SCAN": 3.57, "PBEsol": 4.54, "LDA": 4.51, "methods_agree_on_the_sign": "yes"}, "the wurtzite phase's thickness coupling kt², in %": {"r²SCAN+rVV10": 9.2, "r²SCAN": 8.6, "PBEsol": 10.4, "LDA": 10.7, "methods_agree_on_the_sign": "yes"}, "the wurtzite phase's C33, in GPa": {"r²SCAN+rVV10": -89, "r²SCAN": -86, "PBEsol": -88, "LDA": -93, "methods_agree_on_the_sign": "yes"}}, "r²SCAN+rVV10_structure_of_the_wurtzite_phase": {"cell_A": [[9.607, 0.0, 0.0], [0.0, 11.094, 0.0], [0.0, 0.0, 9.772]], "fractional_positions": {"Al": "0.9995 0.9981 0.9996; 0.1674 0.2493 0.9978; 0.0016 0.1678 0.2493; 0.1651 0.4145 0.2492; 0.0007 0.9991 0.5009; 0.1689 0.2492 0.5023; 0.9989 0.1672 0.7509; 0.1661 0.4152 0.7480; 0.9998 0.4988 0.9963; 0.1708 0.7484 0.9980; 0.9982 0.6638 0.2504; 0.1674 0.9178 0.2509; 0.0015 0.5025 0.5026; 0.1581 0.7524 0.5025; 0.9997 0.6682 0.7519; 0.1652 0.9174 0.7529; 0.3337 0.9973 0.9969; 0.5009 0.2531 0.0000; 0.3333 0.1678 0.2501; 0.4976 0.4167 0.2458; 0.4962 0.2479 0.5029; 0.3349 0.1625 0.7519; 0.3330 0.5025 0.9998; 0.4976 0.7453 0.9959; 0.5037 0.9216 0.2510; 0.5060 0.7523 0.5006; 0.4994 0.9149 0.7536; 0.8318 0.2542 0.9966; 0.6638 0.1678 0.2514; 0.6663 0.9990 0.5020; 0.8332 0.2474 0.5008; 0.6652 0.1678 0.7512; 0.8339 0.4184 0.7490; 0.6677 0.5010 0.9958; 0.8329 0.7496 0.9970; 0.8298 0.9211 0.2530; 0.6659 0.5013 0.5011; 0.8359 0.7524 0.5018; 0.6700 0.6681 0.7490; 0.8359 0.9166 0.7516", "Mg": "0.3329 0.9993 0.4991; 0.5004 0.4158 0.7484; 0.3329 0.6686 0.7450; 0.6675 0.0010 0.9933", "Si": "0.3334 0.6607 0.2528; 0.3306 0.4969 0.5020; 0.8358 0.4171 0.2534; 0.6694 0.6642 0.2541", "N": "0.9981 0.0003 0.1952; 0.1657 0.2522 0.1931; 0.0003 0.1689 0.4430; 0.1726 0.4229 0.4428; 0.9998 0.0033 0.6953; 0.1653 0.2492 0.6965; 0.9983 0.1679 0.9475; 0.1675 0.4176 0.9456; 0.9900 0.4941 0.1973; 0.1783 0.7404 0.1997; 0.9971 0.6640 0.4416; 0.1543 0.9096 0.4391; 0.0003 0.4999 0.6946; 0.1532 0.7560 0.6921; 0.0011 0.6645 0.9512; 0.1648 0.9146 0.9510; 0.3341 0.9992 0.1962; 0.5001 0.2528 0.1969; 0.3315 0.1792 0.4396; 0.4908 0.4252 0.4438; 0.3317 0.9973 0.7096; 0.4988 0.2386 0.6920; 0.3339 0.1677 0.9489; 0.4993 0.4215 0.9637; 0.3294 0.5077 0.1992; 0.5019 0.7309 0.2015; 0.3331 0.6558 0.4374; 0.5112 0.9092 0.4397; 0.3211 0.4946 0.6751; 0.5140 0.7530 0.6885; 0.3327 0.6641 0.9544; 0.4903 0.9062 0.9481; 0.6682 0.0035 0.2043; 0.8323 0.2647 0.1972; 0.6666 0.1697 0.4452; 0.8341 0.4171 0.4340; 0.6689 0.0003 0.6991; 0.8344 0.2530 0.6931; 0.6674 0.1817 0.9433; 0.8343 0.4200 0.9439; 0.6795 0.5047 0.2016; 0.8214 0.7441 0.1977; 0.6699 0.6646 0.4330; 0.8341 0.9165 0.4467; 0.6796 0.5064 0.6885; 0.8350 0.7497 0.6940; 0.6675 0.6655 0.9455; 0.8460 0.9087 0.9431"}}, "run_times": ["one phase's search with PET-MAD, and its r²SCAN+rVV10 relaxations in our DFT code, 2 runs (96 atoms): 131 to 219 s each on 8 vCPUs (AMD EPYC).", "one phase's r²SCAN+rVV10 relaxations in our DFT code as a clamped film, with starts and steps from PET-MAD (96 atoms): 250 s on 8 vCPUs (Intel Xeon).", "r²SCAN+rVV10 relaxations and responses to fields and strains, for 1 phase, in our DFT code (96 atoms): 1,288 s on 16 vCPUs (Intel Xeon).", "the phases relaxed again in r²SCAN, in our DFT code, with steps from PET-MAD (96 atoms): 78 s on 8 vCPUs (AMD EPYC).", "r²SCAN relaxations and responses to fields and strains, for 1 phase, in our DFT code (96 atoms): 1,172 s on 16 vCPUs (Intel Xeon).", "the phases relaxed again in PBEsol, in our DFT code, with steps from PET-MAD (96 atoms): 101 s on 8 vCPUs (Intel Xeon).", "PBEsol relaxations and responses to fields and strains, for 1 phase, in our DFT code (96 atoms): 713 s on 16 vCPUs (Intel Xeon).", "the phases relaxed again in LDA, in our DFT code, with steps from PET-MAD (96 atoms): 43 s on 8 vCPUs (AMD EPYC).", "LDA relaxations and responses to fields and strains, for 1 phase, in our DFT code (96 atoms): 430 s on 16 vCPUs (AMD EPYC).", "HSE06 single points in our DFT code, with a search for lower electronic states (96 atoms): 11 s on one H100."]}